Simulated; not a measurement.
{"material": "Pm-3n Nb₃Au(100) on Cmcm ZrSi₂(010)", "family": "joints between two conductors", "design": {"substrate": "ZrSi2", "film": "Nb3Au", "fit": 1}, "method": "One abrupt interface between two stoichiometric slabs in vacuum, at 0 K, with the film strained to the substrate. Indices are on the axes of each space group's standard setting. Each crystal was relaxed beforehand in r²SCAN+rVV10 in VASP. The learned potential PET-MAD ranked its faces and endings, and with D3 chose the arrangement, and but for magnetic metals and some other magnets set the film's thinning and inner displacements and each slab's far face, which DFT holds as they are. r²SCAN+rVV10 in our DFT code (PAW, 480 eV, dipole correction) relaxed up to 6 Å on each side of the interface, and the same atoms of each slab alone, for up to three pairs of endings. The values are those of the pair with the highest work of separation less the cost of its two cuts, which is the potential's less what the bare slabs gain in DFT.", "check_against_measurements": {"summary": "The works were compared with published values for 30 pairs. The 6 pairs of solid elements, whose values rest on estimated surface energies, were 0.27 J/m² off (root mean square), but the 24 of a metal on a carbide, nitride or boride, mostly measured as liquid drops and then raised by 28% (the median by which the solid metals' calculated surface energies exceed their liquids' measured surface tensions), were 1.3 J/m² too high on average, and their differences hardly beat predicting none (1.15 against 1.26 J/m²). The work functions of 41 faces, nearly all of elements, were 0.31 eV off, and 0.11 eV too low on average. Works between other compounds, and the distance, are unchecked. About a fifth of the library was added after this comparison: most of its magnets, ordered alloys and semimetals, every crystal of over 24 atoms, and those with Pr, Nd or a noble gas.", "properties": {"work of separation": {"bar": "missed, with an error in a change of 1.18 J/m², against a bar of 0.45 and 1.44 for predicting no change", "least_change_taken_as_resolved": "1.45 J/m²"}, "contact potential": {"bar": "missed, with an error in a change of 0.41 eV, against a bar of 0.30 and 0.82 for predicting no change", "least_change_taken_as_resolved": "0.45 eV"}}}, "warnings": ["Nothing tests how far the two crystals would react in time, or whether this interface could be grown. Other faces, endings or oxygen contents can give very different values."], "substrate": {"formula": "ZrSi2", "space_group": "Cmcm", "lattice_lengths_A": [3.682, 14.811, 3.664], "face": "(010)", "cells_in_the_ending": 1, "outer_planes_before_relaxing": "Si₂, Zr at 2.1 Å, Si at 2.9 Å", "on_the_relaxed_bare_face": "each element's outermost atom lies at a depth of 0.0 Å for Si and 2.2 Å for Zr", "bare_work_function_eV": 5.46}, "film": {"formula": "Nb3Au", "space_group": "Pm-3n", "lattice_lengths_A": [5.203, 5.203, 5.203], "face": "(100)", "cells_in_the_ending": 1, "outer_planes_before_relaxing": "Nb₂Au, Nb at 1.3 Å, Nb₂Au at 2.6 Å", "on_the_relaxed_bare_face": "each element's outermost atom lies at a depth of 0.0 Å for Au and 0.1 Å for Nb", "note": "The lattice lengths are the unstrained crystal's, and the bare levels the strained film's.", "bare_work_function_eV": 4.55}, "fit": "1 cell of Nb₃Au(100) on 2 of ZrSi₂(010), with [001] along [101], in 27.0 Å² and 44 atoms; the film is strained by +0.1% and −0.4% in the plane and +0.4% along its normal", "values": {"work_of_separation_J_per_m2": 4.86, "shortest_distance_across_A": 2.51, "contact_potential_eV": -0.91}, "standard_errors": {}, "definitions": {"work_of_separation_J_per_m2": "The energy to part the interface into two relaxed slabs, with the film still strained.", "shortest_distance_across_A": "The shortest distance between an atom of the substrate and one of the film.", "contact_potential_eV": "The film's work function less the substrate's, on the bare faces that join."}, "search": ["the learned potential PET-MAD, with D3's dispersion, relaxed 48 placings of 6 pairs of endings, and has a work of separation of 4.85 J/m² for this one", "ZrSi₂ ends, before relaxing and in one cell of its face, in Si₂, Zr at 2.1 Å, Si at 2.9 Å", "Nb₃Au ends, before relaxing and in one cell of its face, in Nb₂Au, Nb at 1.3 Å, Nb₂Au at 2.6 Å"], "other_endings": ["in the same DFT with Nb₃Au ending in Nb, Nb₂Au at 1.3 Å, Nb at 2.6 Å, which ranks 0.52 J/m² behind: contact potential −1.61 eV and work of separation 4.37 J/m², with a bare work function of 3.86 eV for Nb₃Au and Nb–Si nearest across (its joined cell's furthest atom, of Nb, moved 0.19 Å)", "in the same DFT with ZrSi₂ ending in Si, Zr at 0.8 Å, Si₂ at 2.9 Å, which ranks 0.53 J/m² behind: contact potential +0.30 eV and work of separation 4.22 J/m², with a bare work function of 4.25 eV for ZrSi₂ and Au–Si nearest across (its joined cell's furthest atom, of Si, moved 0.43 Å)"], "bonding": "shortest distance across 2.51 Å (Au–Si, the film's atom first); contacts within 1.17 times their covalent radii and 0.7 Å of both atoms' shortest: Au–Si 7.4 per nm² at 2.51 Å, Nb–Si 29.7 per nm² at 2.61–2.71 Å", "structure": {"cell_A": [[3.664, 3.682, 0.0], [-3.664, 3.682, 0.0], [0.0, 0.0, 40.32]], "symbols": "Zr Si Si Zr Si Si Zr Si Si Zr Si Si Zr Si Si Zr Si Si Zr Si Si Zr Si Si Nb Nb Nb Au Nb Nb Nb Au Nb Nb Nb Au Nb Nb Nb Au Nb Nb Nb Au", "substrate_atoms": 24, "positions_from_the_learned_potential_A": [[-0.92, 3.68, 7.28], [0.91, 1.84, 7.62], [-0.92, 5.52, 9.3], [-2.75, 3.68, 10.21], [0.92, 1.84, 12.32], [-0.92, 3.68, 12.32], [-0.92, 5.52, 14.46], [-2.75, 3.68, 15.26], [2.74, 3.67, 16.79], [0.9, 1.83, 17.6], [1.0, 3.72, 19.6], [-0.87, 5.62, 19.6], [2.74, 3.68, 7.28], [0.91, 5.52, 7.62], [-0.92, 1.84, 9.3], [0.91, 3.68, 10.21], [0.92, 5.52, 12.32], [2.75, 3.68, 12.32], [-0.92, 1.84, 14.46], [0.92, 3.68, 15.26], [-0.91, 3.69, 16.77], [0.94, 5.54, 17.56], [-2.72, 3.57, 19.8], [-1.04, 1.87, 19.79], [-1.82, 2.77, 33.04], [2.8, 3.73, 31.82], [0.91, 1.84, 31.82], [0.02, 4.61, 32.0], [-1.81, 2.78, 30.62], [0.93, 3.7, 29.33], [-0.89, 5.55, 29.33], [0.02, 0.94, 29.27], [-1.81, 2.79, 28.0], [2.78, 3.71, 26.7], [0.94, 1.87, 26.7], [0.02, 4.63, 26.69], [-1.82, 2.78, 25.33], [0.91, 3.68, 24.12], [-0.91, 5.53, 24.13], [0.02, 0.94, 24.12], [-1.85, 2.74, 22.63], [2.74, 3.67, 21.65], [0.91, 1.84, 21.51], [-0.04, 4.57, 21.69]], "relaxed_positions_A": [[-0.92, 3.68, 7.28], [0.91, 1.84, 7.62], [-0.92, 5.52, 9.3], [-2.75, 3.68, 10.21], [0.92, 1.84, 12.32], [-0.92, 3.68, 12.32], [-0.92, 5.52, 14.46], [-2.75, 3.68, 15.26], [2.74, 3.67, 16.81], [0.9, 1.83, 17.63], [0.97, 3.74, 19.67], [-0.86, 5.58, 19.68], [2.74, 3.68, 7.28], [0.91, 5.52, 7.62], [-0.92, 1.84, 9.3], [0.91, 3.68, 10.21], [0.92, 5.52, 12.32], [2.75, 3.68, 12.32], [-0.92, 1.84, 14.46], [0.92, 3.68, 15.26], [-0.92, 3.69, 16.79], [0.92, 5.53, 17.58], [-2.71, 3.58, 19.79], [-1.02, 1.87, 19.8], [-1.86, 2.74, 33.16], [2.76, 3.69, 31.94], [0.87, 1.81, 31.94], [-0.03, 4.58, 32.12], [-1.86, 2.74, 30.74], [0.89, 3.67, 29.45], [-0.93, 5.51, 29.45], [-0.02, 0.91, 29.39], [-1.85, 2.76, 28.12], [2.74, 3.67, 26.82], [0.9, 1.84, 26.81], [-0.02, 4.59, 26.81], [-1.85, 2.75, 25.47], [0.89, 3.66, 24.25], [-0.94, 5.5, 24.25], [-0.02, 0.91, 24.2], [-1.85, 2.75, 22.83], [2.74, 3.68, 21.66], [0.89, 1.82, 21.58], [-0.03, 4.58, 21.82]], "largest_force_eV_per_A": 0.054}, "run_times": ["structure search with the learned potential PET-MAD and D3 (44 atoms): 145 s on 16 vCPUs (AMD EPYC).", "r²SCAN+rVV10 relaxation of a slab in our DFT code, 7 runs (20 to 44 atoms): 56 to 183 s each on 16 vCPUs (AMD EPYC, Intel Xeon).", "r²SCAN+rVV10 single point of a slab in our DFT code, 7 runs (20 to 44 atoms): 11 to 66 s each on 16 vCPUs (AMD EPYC, Intel Xeon)."]}